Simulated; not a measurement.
{"material": "amorphous Si₀.₈Zn₀.₂O₁.₈ on monolayer WSe₂", "family": "amorphous insulators on monolayer channels", "design": {"channel": "WSe2", "host": "Si", "guest": "Zn", "share": 0.2, "nitrogen": 0}, "what": "one periodic stack of amorphous Si₀.₈Zn₀.₂O₁.₈ and monolayer WSe₂, with two interfaces", "formula": "W12Zn10H8O94Se24Si40", "method": "A stack is periodic, with one perfect trigonal prismatic sheet of 12 formula units between the two faces of a film of the insulator. The film was melted and quenched alone by the learned potential PET-MAD, with every mass set to 25 u, and four hydrogens on each face, which extra anions balance (two H₂O in an oxide). Restraints kept it within 21 Å, the anions apart, and each hydrogen on an anion near its face. That potential, with D3's dispersion, laid the sheet on the film and set the stack's height. Then r²SCAN+rVV10 relaxed its atoms for up to about eight steps at Γ, and r²SCAN at one other k-point lined up the sheet and the film's middle by the potentials at their atoms. The insulator's edges are medians over 6 cells of the glass alone, which PET-MAD quenched and r²SCAN relaxed. They are from PBE0 with 1/ε∞ of exact exchange, in one snapshot of PET-MAD's zero-point and 300 K vibrations. The sheet is cut from the 2H crystal, as r²SCAN+rVV10 relaxes that. Its edges are the free sheet's in HSE06, each moved as spin–orbit coupling moves r²SCAN's. The code is our DFT code, but for the crystal, the spin–orbit shifts and the glass's ε∞, which are VASP's.", "check_against_measurements": {"summary": "This method failed its check, against 20 barriers for holes by photoemission on MoS₂ and WS₂ of one or more layers. A change of insulator was 1.31 eV off (root mean square), where 0.5 was allowed and predicting no change gives 1.28. The values were 1.0 eV off, and the worst, one each of TiO₂ and ZnO, 2.5 eV. Three changes of channel on silica were 0.95 eV off, against 0.57. Six conduction edges by internal photoemission were from 0.4 eV too low to 1.4 eV too high. These figures are from before hydrogen was tethered to the anions in the melt. The channel's gap, which the barrier for electrons subtracts, is unchecked, as are the density, the permittivity and the bonds.", "properties": {}}, "caveats": ["The barriers rest on the dipoles of the film's faces, which the potential and the assumed amount of hydrogen set, and the standard errors leave that out. The potential feels no long-range field, and nothing keeps a film unpolarised. So a stack's barriers are for the film's middle, between faces whose own can differ by 2 eV. An insulator that is grown on a sheet may meet it quite differently, and its screening of the sheet's gap isn't included.", "A stack has a gap if r²SCAN gives it over 0.3 eV at its one k-point. The others are averaged in, and the mean is unsound if they are the majority.", "By our own rule, a cell is partly crystallised if its cations' strongest Bragg peak is over half a perfect crystal's. Glassy ones have 0.15 to 0.4 of it, and some lie between.", "The hybrid's gaps of these glasses can miss those of real films by about 2 eV either way. Silica's is 9.9 eV against a measured 8.9 (Afanas'ev and Stesmans, 2000).", "The quick quench leaves defects in some films, such as molecules of water, or silicon with under four anions."], "against_photoemission": "This very pair wasn't compared. In the check's SiO₂ on multilayer WSe₂, the insulator's conduction edge over the channel's valence edge is 0.41 eV below one group's measured value. This design may miss by another amount.", "this_stack": {"electron_barrier_ev": 1.848, "hole_barrier_ev": 4.669, "r2scan_gap_at_one_k_point_ev": 1.732}, "mean_of_all_stacks": {"electron_barrier_ev": 1.628, "hole_barrier_ev": 4.891, "percent_with_a_gap": 100.0}, "partly_crystallised": false, "strongest_bragg_peak_of_the_cations": 0.195, "closest_pair_across_without_hydrogen": {"atoms": "Se–Zn", "angstrom": 2.55}, "hydrogens_on_no_anion": 0, "oxygens_with_two_or_more_hydrogens": 1, "silicons_with_under_four_anions": 0, "quench_ps": 13.8, "structure_from_learned_potential": {"lattice_angstrom": [[11.424, 0.0, 0.0], [-5.712, 9.894, 0.0], [0.0, 0.0, 27.389]], "sites_fractional": [["W", 0.1727, 0.6555, 0.0592], ["Se", 0.8405, 0.3233, 0.998], ["Se", 0.8403, 0.3208, 0.12], ["W", 0.3382, 0.987, 0.0588], ["Se", 0.0054, 0.6535, 0.9987], ["Se", 0.0064, 0.6558, 0.12], ["W", 0.1718, 0.1547, 0.0583], ["Se", 0.8385, 0.8203, 0.9978], ["Se", 0.84, 0.8233, 0.1196], ["W", 0.3392, 0.4903, 0.0582], ["Se", 0.0059, 0.1555, 0.9976], ["Se", 0.0058, 0.1549, 0.1189], ["W", 0.5064, 0.8226, 0.0585], ["Se", 0.1727, 0.4902, 0.9978], ["Se", 0.1729, 0.4889, 0.1196], ["W", 0.5048, 0.3208, 0.0591], ["Se", 0.1724, 0.9876, 0.9976], ["Se", 0.1715, 0.9879, 0.1188], ["W", 0.6729, 0.6561, 0.0595], ["Se", 0.3393, 0.3226, 0.9983], ["Se", 0.337, 0.3233, 0.1181], ["W", 0.8389, 0.988, 0.0582], ["Se", 0.5075, 0.6563, 0.9978], ["Se", 0.505, 0.6561, 0.1195], ["W", 0.6756, 0.1551, 0.0583], ["Se", 0.3386, 0.8218, 0.9982], ["Se", 0.34, 0.8223, 0.1196], ["W", 0.8402, 0.488, 0.0597], ["Se", 0.5066, 0.1539, 0.9992], ["Se", 0.5081, 0.1529, 0.118], ["W", 0.0049, 0.8207, 0.0586], ["Se", 0.6729, 0.488, 0.999], ["Se", 0.6711, 0.4864, 0.1205], ["W", 0.0064, 0.3226, 0.0586], ["Se", 0.673, 0.9883, 0.997], ["Se", 0.6734, 0.9886, 0.1193], ["O", 0.9148, 0.1712, 0.735], ["Si", 0.7417, 0.8248, 0.8271], ["O", 0.0912, 0.7007, 0.4], ["Zn", 0.9194, 0.0124, 0.7575], ["O", 0.9158, 0.9061, 0.2929], ["O", 0.5698, 0.3431, 0.4988], ["O", 0.4514, 0.8949, 0.8013], ["O", 0.502, 0.4379, 0.4251], ["Si", 0.845, 0.804, 0.6801], ["O", 0.4659, 0.3876, 0.5748], ["O", 0.89, 0.2524, 0.6264], ["O", 0.36, 0.2807, 0.2831], ["Si", 0.41, 0.4394, 0.2859], ["O", 0.7754, 0.2271, 0.2925], ["Si", 0.0202, 0.0664, 0.2838], ["O", 0.2155, 0.9605, 0.4778], ["Zn", 0.7102, 0.2761, 0.4838], ["Si", 0.6251, 0.8187, 0.3827], ["O", 0.4456, 0.1409, 0.5598], ["O", 0.6828, 0.7169, 0.6706], ["O", 0.8287, 0.6648, 0.3357], ["O", 0.3887, 0.506, 0.8882], ["O", 0.0891, 0.6841, 0.655], ["O", 0.0489, 0.0464, 0.5119], ["O", 0.2707, 0.2713, 0.8448], ["Si", 0.5897, 0.9451, 0.7723], ["Si", 0.0532, 0.6873, 0.8449], ["Si", 0.6012, 0.7209, 0.6233], ["O", 0.8274, 0.5767, 0.2438], ["O", 0.7337, 0.6799, 0.8136], ["O", 0.6968, 0.1005, 0.7878], ["O", 0.8958, 0.1319, 0.5478], ["O", 0.2786, 0.8503, 0.3345], ["Si", 0.7767, 0.0971, 0.418], ["O", 0.0595, 0.6266, 0.4943], ["O", 0.562, 0.9395, 0.7138], ["Si", 0.3533, 0.0209, 0.3247], ["Si", 0.3808, 0.4271, 0.6139], ["O", 0.1694, 0.748, 0.2257], ["O", 0.1246, 0.1004, 0.2385], ["O", 0.9229, 0.3167, 0.8127], ["O", 0.2049, 0.803, 0.8318], ["O", 0.7616, 0.8169, 0.3754], ["O", 0.6514, 0.9372, 0.4203], ["O", 0.7572, 0.2668, 0.5466], ["O", 0.9946, 0.7331, 0.8911], ["O", 0.8405, 0.1153, 0.3631], ["O", 0.7271, 0.4079, 0.3201], ["Si", 0.4414, 0.2691, 0.5375], ["Zn", 0.2123, 0.4375, 0.5383], ["O", 0.5329, 0.7493, 0.5056], ["Si", 0.8815, 0.2591, 0.5686], ["O", 0.0481, 0.5471, 0.8597], ["O", 0.3503, 0.7771, 0.6567], ["Si", 0.1346, 0.6921, 0.3452], ["Si", 0.8961, 0.2146, 0.3169], ["Si", 0.7269, 0.403, 0.7108], ["O", 0.0223, 0.8969, 0.3757], ["O", 0.9402, 0.1457, 0.2744], ["O", 0.3498, 0.1333, 0.6465], ["O", 0.4397, 0.2438, 0.9064], ["O", 0.6861, 0.7284, 0.5749], ["Si", 0.1842, 0.0801, 0.4821], ["Si", 0.6275, 0.4767, 0.4633], ["Zn", 0.4874, 0.6971, 0.8876], ["O", 0.3576, 0.7716, 0.4427], ["Zn", 0.2057, 0.7982, 0.4648], ["O", 0.7573, 0.4767, 0.4412], ["O", 0.8963, 0.1123, 0.4538], ["O", 0.6566, 0.8514, 0.7825], ["Si", 0.4116, 0.6773, 0.4671], ["O", 0.7952, 0.8867, 0.501], ["Zn", 0.9393, 0.5866, 0.4394], ["Si", 0.3936, 0.0533, 0.6098], ["O", 0.5373, 0.2457, 0.8194], ["O", 0.6727, 0.8101, 0.8788], ["O", 0.2297, 0.366, 0.5951], ["Si", 0.8434, 0.5586, 0.3006], ["Si", 0.4406, 0.5037, 0.3896], ["O", 0.6659, 0.6187, 0.4887], ["O", 0.51, 0.5068, 0.2383], ["Zn", 0.8983, 0.1271, 0.6644], ["Si", 0.8832, 0.8219, 0.3441], ["O", 0.4534, 0.5915, 0.6173], ["O", 0.0193, 0.4087, 0.5466], ["Si", 0.6504, 0.2565, 0.2938], ["O", 0.2199, 0.6105, 0.3443], ["O", 0.513, 0.0333, 0.6329], ["O", 0.1945, 0.6538, 0.5752], ["O", 0.2923, 0.0674, 0.3684], ["O", 0.3765, 0.7739, 0.889], ["Si", 0.8215, 0.6489, 0.7755], ["O", 0.2041, 0.4595, 0.8122], ["Si", 0.0459, 0.5656, 0.5488], ["O", 0.9552, 0.6567, 0.7984], ["Si", 0.5137, 0.1776, 0.8716], ["Zn", 0.6741, 0.4473, 0.2108], ["O", 0.0345, 0.3553, 0.3332], ["O", 0.9122, 0.7569, 0.6377], ["Zn", 0.3907, 0.7954, 0.3728], ["O", 0.6565, 0.2128, 0.8978], ["Si", 0.4118, 0.2526, 0.6875], ["O", 0.2836, 0.0214, 0.2736], ["O", 0.278, 0.4373, 0.3821], ["Si", 0.833, 0.2289, 0.766], ["O", 0.0066, 0.6089, 0.3101], ["O", 0.7209, 0.1967, 0.4268], ["O", 0.897, 0.9438, 0.8196], ["Zn", 0.39, 0.2483, 0.7946], ["Si", 0.909, 0.0451, 0.5043], ["O", 0.4985, 0.5118, 0.3348], ["O", 0.5022, 0.6641, 0.4137], ["Si", 0.2826, 0.1491, 0.2474], ["O", 0.4041, 0.0174, 0.8741], ["Si", 0.1951, 0.4569, 0.3365], ["O", 0.3673, 0.1803, 0.198], ["O", 0.1124, 0.1275, 0.3329], ["O", 0.3981, 0.3782, 0.6668], ["O", 0.5963, 0.8599, 0.6269], ["O", 0.2765, 0.4566, 0.2874], ["O", 0.7954, 0.3186, 0.7311], ["Si", 0.2258, 0.7551, 0.6226], ["Si", 0.3612, 0.869, 0.8507], ["Si", 0.6714, 0.7455, 0.5179], ["O", 0.2995, 0.5308, 0.4819], ["O", 0.8777, 0.7627, 0.7324], ["O", 0.3202, 0.1973, 0.7346], ["Si", 0.2554, 0.406, 0.8599], ["O", 0.2649, 0.9023, 0.5998], ["O", 0.6022, 0.2736, 0.2403], ["O", 0.725, 0.5006, 0.7531], ["O", 0.9323, 0.5781, 0.5798], ["Si", 0.9343, 0.6271, 0.6363], ["Si", 0.0603, 0.4199, 0.841], ["O", 0.5375, 0.8121, 0.337], ["O", 0.5168, 0.1227, 0.3211], ["Si", 0.5054, 0.9032, 0.6592], ["O", 0.8219, 0.5016, 0.667], ["O", 0.5732, 0.3032, 0.6937], ["O", 0.158, 0.1272, 0.4282], ["O", 0.3045, 0.2179, 0.5066], ["O", 0.105, 0.3543, 0.8868], ["Si", 0.1455, 0.0546, 0.3777], ["O", 0.9018, 0.9659, 0.6849], ["H", 0.5508, 0.6036, 0.2348], ["H", 0.0721, 0.6993, 0.2281], ["H", 0.1968, 0.8396, 0.2346], ["H", 0.4603, 0.204, 0.2082], ["H", 0.9697, 0.7999, 0.8832], ["H", 0.7274, 0.2282, 0.8752], ["H", 0.4914, 0.3413, 0.9069], ["H", 0.3072, 0.2459, 0.873]]}, "structure_after_r2scan": {"lattice_angstrom": [[11.424, 0.0, 0.0], [-5.712, 9.894, 0.0], [0.0, 0.0, 27.389]], "sites_fractional": [["W", 0.1801, 0.6617, 0.0593], ["Se", 0.8479, 0.3289, 0.9975], ["Se", 0.8452, 0.328, 0.1208], ["W", 0.345, 0.9933, 0.0591], ["Se", 0.0133, 0.6602, 0.998], ["Se", 0.0135, 0.6619, 0.12], ["W", 0.1789, 0.1613, 0.0589], ["Se", 0.8454, 0.8272, 0.9973], ["Se", 0.8469, 0.8289, 0.1201], ["W", 0.3458, 0.4962, 0.0586], ["Se", 0.0127, 0.1621, 0.9979], ["Se", 0.0123, 0.1612, 0.1197], ["W", 0.5132, 0.8299, 0.0587], ["Se", 0.1792, 0.4959, 0.9977], ["Se", 0.1801, 0.4953, 0.1204], ["W", 0.5106, 0.3257, 0.0591], ["Se", 0.1791, 0.9943, 0.9976], ["Se", 0.1776, 0.9934, 0.1195], ["W", 0.6807, 0.6629, 0.0592], ["Se", 0.3452, 0.3285, 0.9981], ["Se", 0.3444, 0.3303, 0.1191], ["W", 0.8458, 0.9941, 0.0586], ["Se", 0.514, 0.663, 0.998], ["Se", 0.5127, 0.6631, 0.1194], ["W", 0.6818, 0.1616, 0.0585], ["Se", 0.3454, 0.8282, 0.9978], ["Se", 0.3467, 0.8284, 0.1203], ["W", 0.8477, 0.4942, 0.059], ["Se", 0.5128, 0.1595, 0.9987], ["Se", 0.5152, 0.1595, 0.1187], ["W", 0.0115, 0.827, 0.0586], ["Se", 0.6793, 0.4939, 0.9987], ["Se", 0.6788, 0.4904, 0.1202], ["W", 0.0136, 0.3294, 0.0591], ["Se", 0.68, 0.9951, 0.997], ["Se", 0.6803, 0.9951, 0.1199], ["O", 0.9146, 0.1689, 0.7382], ["Si", 0.7381, 0.8211, 0.8279], ["O", 0.102, 0.7168, 0.4045], ["Zn", 0.9088, 0.0043, 0.7599], ["O", 0.9046, 0.9328, 0.2865], ["O", 0.5807, 0.3431, 0.4954], ["O", 0.4491, 0.8838, 0.7992], ["O", 0.5018, 0.4406, 0.4258], ["Si", 0.8376, 0.7993, 0.6814], ["O", 0.4624, 0.3848, 0.5673], ["O", 0.8975, 0.2558, 0.6305], ["O", 0.3645, 0.2932, 0.2826], ["Si", 0.3992, 0.4485, 0.2863], ["O", 0.7703, 0.2334, 0.3063], ["Si", 0.0228, 0.0901, 0.2828], ["O", 0.1995, 0.9446, 0.4858], ["Zn", 0.701, 0.2524, 0.4895], ["Si", 0.6286, 0.8168, 0.3813], ["O", 0.4468, 0.1396, 0.5564], ["O", 0.6759, 0.7123, 0.67], ["O", 0.8213, 0.679, 0.3042], ["O", 0.3854, 0.4988, 0.886], ["O", 0.0903, 0.6882, 0.6553], ["O", 0.0633, 0.0687, 0.5184], ["O", 0.2629, 0.2636, 0.8437], ["Si", 0.5891, 0.9415, 0.771], ["Si", 0.05, 0.6836, 0.8435], ["Si", 0.6014, 0.7197, 0.6212], ["O", 0.869, 0.5357, 0.2376], ["O", 0.7252, 0.6738, 0.8149], ["O", 0.6918, 0.0971, 0.7877], ["O", 0.8854, 0.1228, 0.553], ["O", 0.2766, 0.8558, 0.3357], ["Si", 0.7824, 0.093, 0.4217], ["O", 0.0559, 0.6182, 0.4952], ["O", 0.5656, 0.94, 0.712], ["Si", 0.3449, 0.0244, 0.3252], ["Si", 0.3851, 0.4259, 0.6094], ["O", 0.1497, 0.7299, 0.2476], ["O", 0.1292, 0.1242, 0.2384], ["O", 0.9156, 0.3104, 0.8159], ["O", 0.2001, 0.7939, 0.8261], ["O", 0.7535, 0.7985, 0.3669], ["O", 0.6689, 0.9304, 0.4225], ["O", 0.7569, 0.2661, 0.552], ["O", 0.0003, 0.7391, 0.8894], ["O", 0.8497, 0.1153, 0.3675], ["O", 0.7091, 0.4145, 0.3148], ["Si", 0.4442, 0.2665, 0.5312], ["Zn", 0.2159, 0.4469, 0.5399], ["O", 0.5487, 0.7593, 0.5055], ["Si", 0.8823, 0.257, 0.573], ["O", 0.0436, 0.544, 0.8603], ["O", 0.3511, 0.7782, 0.656], ["Si", 0.1314, 0.6995, 0.3481], ["Si", 0.8984, 0.2266, 0.3247], ["Si", 0.7264, 0.4, 0.7121], ["O", 0.0136, 0.8828, 0.3612], ["O", 0.9536, 0.1818, 0.2779], ["O", 0.3542, 0.1362, 0.6437], ["O", 0.4283, 0.2302, 0.9036], ["O", 0.6955, 0.7322, 0.5751], ["Si", 0.1776, 0.0699, 0.4827], ["Si", 0.634, 0.4795, 0.4604], ["Zn", 0.4798, 0.6896, 0.8874], ["O", 0.3684, 0.7824, 0.4454], ["Zn", 0.2083, 0.7945, 0.468], ["O", 0.7618, 0.4919, 0.4328], ["O", 0.9011, 0.1199, 0.4598], ["O", 0.664, 0.8544, 0.7804], ["Si", 0.4232, 0.6875, 0.4686], ["O", 0.814, 0.8873, 0.5018], ["Zn", 0.9431, 0.5924, 0.4391], ["Si", 0.396, 0.0541, 0.6073], ["O", 0.5238, 0.2297, 0.816], ["O", 0.6631, 0.8098, 0.8777], ["O", 0.2309, 0.3623, 0.5937], ["Si", 0.8436, 0.5516, 0.2939], ["Si", 0.4389, 0.5067, 0.391], ["O", 0.6711, 0.618, 0.4892], ["O", 0.4807, 0.5246, 0.2376], ["Zn", 0.9009, 0.1273, 0.6683], ["Si", 0.8735, 0.8223, 0.3292], ["O", 0.4552, 0.5906, 0.6109], ["O", 0.0178, 0.405, 0.5489], ["Si", 0.6444, 0.2567, 0.2948], ["O", 0.2185, 0.6188, 0.3483], ["O", 0.5147, 0.0329, 0.6305], ["O", 0.1921, 0.6513, 0.5759], ["O", 0.2827, 0.0655, 0.3704], ["O", 0.3628, 0.7591, 0.886], ["Si", 0.8122, 0.6417, 0.7768], ["O", 0.1957, 0.4521, 0.812], ["Si", 0.0422, 0.5615, 0.5503], ["O", 0.9455, 0.6471, 0.7985], ["Si", 0.5035, 0.1652, 0.869], ["Zn", 0.7322, 0.4046, 0.1982], ["O", 0.0283, 0.3658, 0.3458], ["O", 0.9082, 0.7544, 0.6394], ["Zn", 0.3901, 0.803, 0.3746], ["O", 0.6471, 0.2036, 0.8953], ["Si", 0.4176, 0.2555, 0.685], ["O", 0.2728, 0.0291, 0.2756], ["O", 0.2762, 0.445, 0.3882], ["Si", 0.8307, 0.2263, 0.7681], ["O", 0.9863, 0.5997, 0.3244], ["O", 0.7141, 0.1828, 0.4312], ["O", 0.8955, 0.9363, 0.8219], ["Zn", 0.3811, 0.2436, 0.793], ["Si", 0.9156, 0.0487, 0.509], ["O", 0.4899, 0.5177, 0.3355], ["O", 0.5061, 0.668, 0.4145], ["Si", 0.2843, 0.1608, 0.2476], ["O", 0.3958, 0.0048, 0.8713], ["Si", 0.1895, 0.4628, 0.3435], ["O", 0.37, 0.1823, 0.1991], ["O", 0.1077, 0.1307, 0.3342], ["O", 0.4171, 0.3856, 0.6614], ["O", 0.5943, 0.8575, 0.6245], ["O", 0.2579, 0.4504, 0.2934], ["O", 0.7978, 0.3191, 0.733], ["Si", 0.2259, 0.7563, 0.6225], ["Si", 0.354, 0.8577, 0.8476], ["Si", 0.6833, 0.7485, 0.5177], ["O", 0.3091, 0.5436, 0.4852], ["O", 0.867, 0.7558, 0.7338], ["O", 0.3213, 0.2071, 0.731], ["Si", 0.2495, 0.3992, 0.8592], ["O", 0.2666, 0.9027, 0.5984], ["O", 0.6121, 0.2546, 0.2376], ["O", 0.7148, 0.494, 0.7537], ["O", 0.9303, 0.5757, 0.5816], ["Si", 0.9337, 0.6271, 0.638], ["Si", 0.0555, 0.4162, 0.8426], ["O", 0.5373, 0.822, 0.3391], ["O", 0.5076, 0.1279, 0.322], ["Si", 0.5068, 0.9032, 0.6577], ["O", 0.8245, 0.5013, 0.6693], ["O", 0.576, 0.297, 0.6926], ["O", 0.1213, 0.0844, 0.429], ["O", 0.3149, 0.2124, 0.4957], ["O", 0.1019, 0.3509, 0.8877], ["Si", 0.1294, 0.0395, 0.3749], ["O", 0.8942, 0.961, 0.6867], ["H", 0.5085, 0.6181, 0.232], ["H", 0.0623, 0.6687, 0.2331], ["H", 0.1886, 0.8095, 0.2274], ["H", 0.4622, 0.2031, 0.2088], ["H", 0.9851, 0.8126, 0.8813], ["H", 0.7183, 0.2153, 0.8735], ["H", 0.4839, 0.3269, 0.9078], ["H", 0.3033, 0.2403, 0.8716]]}, "definitions": "The barrier for holes is the channel's valence edge less the insulator's, and that for electrons is the insulator's conduction edge less the channel's. By our own rule, the glass's valence edge passes over one filled level for every 20 anions, which in oxides usually puts it 0.2 to 0.7 eV under the highest, and with nitrogen can put it further. Its conduction edge passes over up to as many empty levels that are spread over fewer than ten atoms.", "run_times": ["r²SCAN and HSE06 on the channel in our DFT code, 2 runs (3 to 12 atoms): 24 to 45 s each on 16 vCPUs (AMD EPYC, Intel Xeon).", "melt, quench and vibrations of the glass with PET-MAD, 6 runs (112 atoms): 1,899 to 2,480 s each on 4 vCPUs (AMD EPYC).", "r²SCAN relaxation of the glass in our DFT code, 6 runs (112 atoms): 128 to 332 s each on 16 vCPUs (AMD EPYC).", "levels of the glass in our DFT code, once with HSE06 and twice with dielectric-dependent PBE0, 6 runs (112 atoms): 210 to 525 s each on 16 vCPUs (AMD EPYC, Intel Xeon).", "melt and quench of the film with PET-MAD, 16 runs (152 atoms): 908 to 1,952 s each on 4 vCPUs (AMD EPYC, Intel Xeon).", "relaxation of the sheet on the film with PET-MAD and D3, 16 runs (188 atoms): 293 to 1,693 s each on 4 vCPUs (AMD EPYC, Intel Xeon).", "r²SCAN+rVV10 relaxation of the stack in our DFT code, 16 runs (188 atoms): 81 to 198 s each on 16 vCPUs (AMD EPYC, Intel Xeon)."]}